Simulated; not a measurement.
{"formula": "Y2Ag3ScS6", "space_group": "C2/m", "property": "surface energy and band edges", "of": {"face": "(2 0 -1)", "termination": "half a plane of Ag, with Ag at 0.28 Å and 3 S at 1.84 Å beneath it as cut"}, "method": {"name": "r²SCAN on a slab", "program": "dft"}, "notes": ["The cut leaves half of one plane on each side, and a face that ends in a whole plane can have very different values.", "The slab is bare and stoichiometric. A learned potential (PET-OMat) chose its cut and starting positions, from which r²SCAN relaxed it.", "The remaining notes are on the crystal's structure and ground state.", "r²SCAN puts Cu's and Ag's filled d levels too high, so such a compound's gap is typically 0.6 to 1.1 eV too narrow, and can close."], "caution": "Some of these results are doubtful; see the notes after them.", "values": {"surface_energy_J_per_m2": null, "ionisation_energy_eV": null, "electron_affinity_eV": null}, "structure": {"cell": {"a": 15.655, "b": 3.93, "c": 8.898, "beta": 104.52}, "sites": [["Ag", "2a", 0, 0, 0], ["Ag", "4i", 0.332, 0, 0.706], ["Y", "4i", 0.3379, 0, 0.1757], ["Sc", "2c", 0, 0, 0.5], ["S", "4i", 0.1584, 0, 0.0422], ["S", "4i", 0.1689, 0, 0.6191], ["S", "4i", 0.4871, 0, 0.6903]], "relaxed_in": "r²SCAN", "starting_structure": "a calculated one from the Alexandria database", "slab": {"atoms": 48, "thickness_A": 13.1, "surface_cell": {"a": 7.86, "b": 10.46, "gamma": 79.2}}}, "ground_state": {"method": "r²SCAN", "program": "dft", "energy_above_hull_meV_per_atom": 38, "magnetic_order": "none"}, "notes_on_the_results": {"notes": ["More than 3.5 Å below the face, neighbouring atoms move 1.7 Å against each other as the slab relaxes, so it may no longer be a piece of this crystal. So its figures are unreliable, and none is given as a value.", "The cut breaks 7.4 Ag–S (2.41 to 2.47 Å) bonds per nm², besides 5.0 Ag–S (3.35 Å) contacts, for the two new faces together.", "The remaining notes are on the crystal's structure and ground state.", "The crystal's relaxation moved far from the starting structure."], "on_the_method": {"known_error": "None applies, since it gives no value."}}, "run_times": {"this_property": ["The learned potential PET-OMat, first guess at the structure, which DFT may not use (12 atoms): 14 s on 4 vCPUs (Intel Xeon).", "The learned potential PET-OMat, screening and relaxations of candidate slabs, 3 runs (at most 128 atoms): from 2.3 min (1 face) to 12 min (15 faces) on 16 vCPUs (AMD EPYC), summing to 18 min.", "r²SCAN relaxation in a fixed cell, 5 runs (cell with vacuum): from 30 s (36 atoms, 10 k-points, 10 steps) to 2.4 min (72 atoms, 6 k-points, 12 steps) on 16 vCPUs (AMD EPYC), summing to 7.7 min.", "r²SCAN single point, 8 runs: from 8 s (24 atoms, 24 k-points) to 45 s (72 atoms, 9 k-points, cell with vacuum) on 16 vCPUs (AMD EPYC), summing to 3.3 min.", "r²SCAN single point, 2 runs (12 atoms): 11 s (54 k-points) and 13 s (72 k-points) on 4 vCPUs (AMD EPYC).", "r²SCAN single point with band energies (84 atoms, 6 k-points, bands at 17 k-points, cell with vacuum): 82 s on 16 vCPUs (AMD EPYC).", "r²SCAN single point with band energies (12 atoms, 36 k-points, bands at 1 k-point): 9 s on 4 vCPUs (AMD EPYC).", "HSE06 single point with band energies (12 atoms, 36 k-points, bands at 5 k-points): 25 s on 16 vCPUs (AMD EPYC).", "Together these used 8.2 vCPU-hours.", "These runs were for 4 cuts of its faces together."]}}